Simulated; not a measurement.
{"formula": "Cs2Na(CO3)2", "space_group": "R-3m", "property": "electric field gradients and quadrupole couplings", "method": {"name": "r²SCAN", "program": "dft", "known_error": "In our tests on 74 crystals, none a known magnet or with a U, 83 quadrupole couplings lay typically 10% from the measured ones, but small ones can be far off, and in four salts with nearly degenerate d orbitals Fe's Mössbauer splittings were mostly 1.6 to 3 times too large."}, "notes": ["The gradients are for atoms at rest. Vzz is the tensor's principal value of largest size. A coupling is the size of eQVzz/h, for the isotope's tabulated quadrupole moment Q (Stone, IAEA, INDC(NDS)-0833, 2021).", "The gradients are those of the magnetic state, whose order, uneven filling of the orbitals or slight distortion can give a site a gradient or an asymmetry that the structure's symmetry forbids. Where it makes a site's atoms differ, the largest is given. An NQR line leaves out the hyperfine field of that order, which would split it.", "The remaining notes are on the crystal's structure and ground state.", "r²SCAN can give a metal moments that are too large, or that the real one lacks, and can choose the wrong order."], "caution": "Some of these results are doubtful; see the notes after them.", "values": {"sites": {"Cs": {"Vzz_1e21_V_per_m2": 8.64, "asymmetry": 0.0, "isotope": "133Cs", "quadrupole_coupling_size_MHz": 0.716, "highest_NQR_line_MHz": 0.153}, "Na": {"Vzz_1e21_V_per_m2": 0.89, "asymmetry": 0.0, "Vzz_axis": "along c", "isotope": "23Na", "quadrupole_coupling_size_MHz": 2.25, "highest_NQR_line_MHz": 1.12}, "C": {"Vzz_1e21_V_per_m2": 2.93, "asymmetry": 0.0}, "O": {"Vzz_1e21_V_per_m2": 9.77, "asymmetry": 0.36, "isotope": "17O", "quadrupole_coupling_size_MHz": 6.05, "highest_NQR_line_MHz": 1.77}}}, "structure": {"cell": {"a": 5.857, "c": 18.214}, "sites": [["Cs", "6c", 0, 0, 0.218], ["Na", "3a", 0, 0, 0], ["C", "6c", 0, 0, 0.4042], ["O", "18h", 0.1263, 0.8737, 0.5959]], "relaxed_in": "r²SCAN", "starting_structure": "a calculated one from the Alexandria database"}, "ground_state": {"method": "r²SCAN", "program": "dft", "energy_above_hull_meV_per_atom": 30, "magnetic_order": "ferromagnetic", "kind_of_order_is_decided_in_this_method": false}, "notes_on_the_results": {"notes": ["At Cs, C and O, a coarser mesh of k-points may change the gradient by up to a quarter, or by 0.04 × 10²¹ V/m² where it is small.", "The remaining notes are on the crystal's structure and ground state.", "The magnetic order is undecided, since a rougher run with opposed spins, which are slight within the atomic spheres, ended near or below parallel spins and wasn't followed up.", "The ground state's Fermi level lies less than 0.1 eV above a gap of about 0.5 eV, with 1 electron between them for every 11 atoms, and about 0.2 eV below a gap of about 5.2 eV, with 1 hole between them for every 11 atoms. The crystal's carriers and moments are those of holes in its anions' p bands. A functional without exact exchange spreads such holes too far, and so can a hybrid on the same symmetric structure. A real crystal would probably trap them, on single anions or in bonds between two, and not be a magnetic metal."]}, "run_times": {"this_property": ["r²SCAN single point with electric field gradients, 2 runs (11 atoms, spin-polarised): 21 s (11×11×11 k-mesh) and 29 s (675 k-points) on 16 vCPUs (Intel Xeon)."]}}